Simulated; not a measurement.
{"formula": "Cs8Au4HCl3", "space_group": "R-3m", "property": "orbital make-up of the electronic states", "method": {"name": "r²SCAN+rVV10, with Löwdin's projections of the states", "program": "our DFT code", "known_error": "In our tests on 61 crystals, our DFT code and VASP agreed within 0.05 eV on a centre and 1 point on a share nine times in ten, but another choice of orbitals often changes a share by 10 to 60% of itself, and typically moves a centre by 0.1 eV, or by 0.3 for an early metal's d and 0.7 for a metal's p."}, "notes": ["Our DFT code projects the states on free atoms' orbitals, made orthogonal by Löwdin's method, and our own script averages over energy, so counts and shares are approximate.", "A shell's centre is the mean energy of the middle 80% of its filled states, over all its element's atoms, and its marks are the means around their 10% and 90% points. Its count includes its share of the bonds, so a formally empty shell has one too.", "Energies are from the valence-band top, and states are counted down to −12 eV, or −17 for Cs 5p and Cl 3p. A shell may have gaps between its marks, so its centre is a mean and needn't be a level. Weight in a distant band can pull a mark far out, and the centre too.", "The shares of the highest filled and the lowest empty state are means over any states that are degenerate with them. Those within 0.3 eV can differ, since a flatter band nearby can outweigh that state.", "The empty d shell of Cs isn't projected on, so the other atoms' shares take in part of that weight.", "These states are calculated without spin–orbit coupling, which would split Au 5d and Cs 5p.", "The remaining notes are on the crystal's structure and ground state.", "In our tests on compounds of Rh, Ir, Pd, Pt or Au with oxygen or a halogen, the gap in r²SCAN+rVV10 was typically 30 to 50% narrower than HSE06's, which may itself be too wide."], "caution": "Some of these results are doubtful; see the notes after them.", "values": {"filled_shells": {"Cs 5p": {"electrons_per_atom": 6.0, "centre_eV": -8.22, "lower_mark_eV": -8.4, "upper_mark_eV": -8.1}, "Au 5d": {"electrons_per_atom": 10.0, "centre_eV": -1.97, "lower_mark_eV": -2.1, "upper_mark_eV": -1.8}, "H 1s": {"electrons_per_atom": 1.6, "centre_eV": -0.24, "lower_mark_eV": -0.5, "upper_mark_eV": -0.1}, "Cl 3p": {"electrons_per_atom": 5.8, "centre_eV": -2.72, "lower_mark_eV": -2.8, "upper_mark_eV": -2.6}}, "shares_within_0.3_eV_of_the_valence_band_top_percent": {"H 1s": 75, "Au 5d": 1, "the rest": 25}, "shares_within_0.3_eV_of_the_conduction_band_bottom_percent": {"Cl 3p": 2, "H 1s": 1, "the rest": 97}, "shares_of_the_highest_filled_state_percent": {"H 1s": 68, "the rest": 32}, "shares_of_the_lowest_empty_state_percent": {"Cl 3p": 4, "the rest": 96}}, "structure": {"cell": {"a": 9.798, "c": 24.52}, "sites": [["Cs", "6c", 0, 0, 0.2464], ["Cs", "18h", 0.1621, 0.8379, 0.5773], ["Au", "3a", 0, 0, 0], ["Au", "9e", 0.5, 0, 0], ["H", "3b", 0, 0, 0.5], ["Cl", "9d", 0.5, 0, 0.5]], "relaxed_in": "r²SCAN+rVV10", "starting_structure": "a calculated one from the Alexandria database"}, "ground_state": {"method": "r²SCAN+rVV10", "program": "our DFT code", "energy_above_hull_meV_per_atom": 79, "magnetic_order": "none"}, "notes_on_the_results": {"notes": ["The highest energy at which Cs 5p holds most of the states is −8.04 eV, and the next band begins 5.10 eV above that.", "The rest of the states lies in shells that aren't named, such as most elements' outer s, or in no orbital, as between the atoms. At the conduction-band bottom it is so large that the named shells are a poor description. Most metals' empty p shells aren't projected on, so their neighbours' counts and shares take in part of that weight."]}, "run_times": {"this_property": ["Our DFT code, r²SCAN+rVV10 single point with density of states (16 atoms, 3×3×3 k-mesh, 7×7×7 k-mesh for the density of states): 47 s on 16 vCPUs (Intel Xeon)."]}}